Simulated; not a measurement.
{"formula": "GaSiTe4", "space_group": "I-4", "property": "relaxed structure and formation energy", "method": {"name": "r²SCAN+rVV10", "program": "dft", "known_error": "On compounds with a large volume per atom in our tests, it missed measured formation enthalpies by 0.06 eV per atom and volumes by 1.7% on average. Its competing phases and elements may have used any of our builds. Put on one zero, their energies agreed within 0.13 meV per atom in nine of ten, but about one magnetic run in fifty ended in another state."}, "notes": ["A learned potential took the relaxation's first steps, and DFT finished it. No distortion of lower symmetry was looked for, except any that an order of spins or orbitals brings, so the crystal may be unstable against one.", "The values with spin–orbit coupling rest on a further run, with no atom moved. All the others leave it out.", "The hull is built from a list of measured and predicted phases of these elements, in the same method. Most of those were relaxed by a learned potential and then loosely by DFT, which in a few left the potential's cell as it was.", "The states at the Fermi level are averaged over about 0.1 eV.", "The formation energy is relative to α-Ga, diamond Si and trigonal Te.", "Our list of phases has no other structure of this formula, so none was compared."], "values": {"formation_energy_eV_per_atom": -0.123, "energy_above_hull_meV_per_atom": 85, "cohesive_energy_eV_per_atom": 3.1, "band_gap_eV": 0.0, "states_at_fermi_level_per_eV_per_atom": 0.96, "unenhanced_sommerfeld_coefficient_mJ_per_K2_per_mol_of_atoms": 2.26, "density_g_per_cm3": 5.37, "volume_Å3_per_atom": 31.37, "magnetic_order": "none", "formation_energy_with_spin_orbit_eV_per_atom": -0.129, "band_gap_with_spin_orbit_eV": 0.0, "states_at_fermi_level_with_spin_orbit_per_eV_per_atom": 0.82, "dimensions_of_bonding": 3, "is_polar": false, "nearest_neighbours_Å": {"Si–Te": 2.52, "Ga–Te": 2.63}, "neighbours": {"Ga": "4 Te at 2.63 Å [GaTe₄ tetrahedron, angles 105 to 118°]", "Si": "4 Te at 2.52 Å [SiTe₄ tetrahedron, angles 106 to 116°]", "Te": "1 Si at 2.52 Å and 1 Ga at 2.63 Å (Si–Te–Ga 102°)"}, "shortest_distances_of_other_pairs_Å": {"Ga–Si": 4.0}, "lowest_mixture_of_other_formulas": [{"formula": "Ga2Te5", "space_group": "I4/m", "share_of_atoms": 0.583, "formation_energy_eV_per_atom": -0.288, "structure_is_from": "the Materials Project"}, {"formula": "Si2Te3", "space_group": "P1", "share_of_atoms": 0.417, "formation_energy_eV_per_atom": -0.097, "structure_is_from": "our own calculations"}], "energy_above_that_mixture_meV_per_atom": 85}, "structure": {"cell": {"a": 5.926, "c": 10.721}, "sites": [["Ga", "2a", 0, 0, 0], ["Si", "2c", 0, 0.5, 0.25], ["Te", "8g", 0.2262, 0.2356, 0.6253]], "relaxed_in": "r²SCAN+rVV10", "before_relaxation": {"source": "a calculated one from the Alexandria database", "space_group": "I-4", "cell": {"a": 6.023, "c": 10.836}, "sites": [["Ga", "2a", 0, 0, 0], ["Si", "2c", 0, 0.5, 0.25], ["Te", "8g", 0.2279, 0.2326, 0.6247]]}}, "notes_on_the_results": {"notes": ["Through its 4 Te, Ga shares corners with 4 Si. Through its 4 Te, Si shares corners with 4 Ga.", "Weak moments appear on a coarse mesh of k-points, but not on the finest."]}, "run_times": {"relaxation_and_ground_state": ["The learned potential PET-MAD, first guess at the structure, which DFT may not use (6 atoms): 13 s on 4 vCPUs (Intel Xeon).", "r²SCAN+rVV10 single point, 6 runs (6 atoms): from 10 s (4×4×4 k-mesh, spin-polarised) to 40 s (576 k-points) on 4 vCPUs (Intel Xeon), summing to 2.4 min.", "r²SCAN+rVV10 single point, 7 runs (spin-polarised): from 9 s (12 atoms, 108 k-points, light settings) to 31 s (6 atoms, 6×6×6 k-mesh, light settings) on 16 vCPUs, summing to 1.8 min.", "r²SCAN+rVV10 relaxation (6 atoms, 200 k-points, spin-polarised, 5 steps): 27 s on 16 vCPUs (Intel Xeon).", "r²SCAN+rVV10 single point with band energies (6 atoms, 245 k-points, bands at 168 k-points): 13 s on 16 vCPUs (Intel Xeon).", "r²SCAN+rVV10 single point with density of states (6 atoms, 5×5×5 k-mesh, 10×10×10 k-mesh for the density of states): 11 s on 16 vCPUs (Intel Xeon).", "r²SCAN+rVV10+SOC single point with density of states (6 atoms, 5×5×5 k-mesh, 10×10×10 k-mesh for the density of states): 18 s on 16 vCPUs (AMD EPYC).", "Together these used 58 vCPU-minutes."]}}